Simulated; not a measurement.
{"formula": "MgZn4Se5", "space_group": "P3m1", "property": "Seebeck coefficient against doping and temperature", "of": {"carriers": "holes"}, "method": {"name": "Boltzmann equation at a constant relaxation time, on HSE06's bands with spin–orbit coupling, as our own script fitted them to its levels and r²SCAN's", "program": "The DFT code and BoltzTraP2 26.3.1", "known_error": "In our only tests with gaps over 1 eV in r²SCAN, on three oxides and TiCoSb, whose gaps reach 2.2 eV, it fell short of all 14 measured coefficients, typically by a third. Our checks add no k-points between the lines that a note describes, so a value can occasionally be off by several times what they show, above all where many bands cross near an edge, as in a supercell."}, "notes": ["Each mass is that of one parabolic band with as many holes and the same conductivity or Seebeck coefficient.", "While one sign of carrier conducts, the coefficient depends on how the relaxation time changes with energy, and not on its length. The second set of values has scattering in proportion to the density of states, which in doped crystals missed measurements by more, nearly always falling short, and sometimes had the wrong sign.", "Doping only moves the Fermi level in the static crystal's bands, which is crude at 10²¹ per cm³. Phonon drag and polarons are left out, and whether the crystal can be so doped or so heated isn't calculated.", "The remaining notes are on the crystal's structure and ground state.", "The gap in r²SCAN is typically 20 to 30% too narrow, by our tests."], "caution": "Some of these results are doubtful; see the notes after them.", "structure": {"cell": {"a": 4.038, "c": 33.209}, "sites": [["Mg", "1a", 0, 0, 0], ["Mg", "1a", 0, 0, 0.2048], ["Zn", "1a", 0, 0, 0.4056], ["Zn", "1a", 0, 0, 0.6024], ["Zn", "1a", 0, 0, 0.7991], ["Zn", "1b", "1/3", "2/3", 0.1023], ["Zn", "1b", "1/3", "2/3", 0.3072], ["Zn", "1b", "1/3", "2/3", 0.504], ["Zn", "1b", "1/3", "2/3", 0.7008], ["Zn", "1b", "1/3", "2/3", 0.8974], ["Se", "1a", 0, 0, 0.1271], ["Se", "1a", 0, 0, 0.3315], ["Se", "1a", 0, 0, 0.5283], ["Se", "1a", 0, 0, 0.7251], ["Se", "1a", 0, 0, 0.9222], ["Se", "1b", "1/3", "2/3", 0.0285], ["Se", "1b", "1/3", "2/3", 0.2334], ["Se", "1b", "1/3", "2/3", 0.4299], ["Se", "1b", "1/3", "2/3", 0.6267], ["Se", "1b", "1/3", "2/3", 0.8234]], "relaxed_in": "r²SCAN", "starting_structure": "a calculated one from the Alexandria database"}, "values": {"net_doping_per_cm3": [1e+18, 1e+19, 1e+20, 1e+21], "seebeck_coefficient_microvolt_per_K": {"300 K": [422, 238, 130, 40], "600 K": [570, 375, 202, 79], "900 K": [644, 447, 259, 116]}, "seebeck_coefficient_with_scattering_by_density_of_states_microvolt_per_K": {"300 K": [350, 157, 68, 9], "600 K": [474, 280, 128, 25], "900 K": [550, 354, 176, 47]}, "seebeck_coefficient_by_axis_microvolt_per_K": {"a": {"300 K": [420, 236, 130, 39], "600 K": [569, 374, 201, 77], "900 K": [643, 446, 258, 114]}, "c": {"300 K": [null, null, null, null], "600 K": [null, null, null, null], "900 K": [null, null, null, null]}}, "conductivity_over_relaxation_time_1e18_per_ohm_m_s": {"300 K": [0.028, 0.26, 1.9, 18], "600 K": [0.021, 0.21, 2.0, 18], "900 K": [0.02, 0.2, 1.9, 17]}, "conductivity_over_relaxation_time_by_axis_1e18_per_ohm_m_s": {"a": {"300 K": [0.042, 0.38, 2.8, 26], "600 K": [0.031, 0.31, 2.9, 26], "900 K": [0.029, 0.29, 2.8, 25]}, "c": {"300 K": [null, null, null, null], "600 K": [null, null, null, null], "900 K": [null, null, null, null]}}, "fermi_level_below_the_valence_band_top_eV": {"300 K": [-0.07, -0.01, 0.09, 0.34], "600 K": [-0.21, -0.09, 0.05, 0.32], "900 K": [-0.37, -0.19, 0.0, 0.3]}, "conductivity_mass_in_electron_masses": {"300 K": [1.0, 1.1, 1.5, 1.6], "600 K": [1.3, 1.3, 1.4, 1.6], "900 K": [1.4, 1.4, 1.5, 1.6]}, "seebeck_mass_in_electron_masses": {"300 K": [0.57, 0.61, 1.1, 1.3], "600 K": [0.9, 0.93, 1.1, 1.4], "900 K": [1.1, 1.1, 1.1, 1.4]}, "highest_power_factor_over_relaxation_time_1e10_W_per_m_K2_s": {"300 K": 3.5, "600 K": 11, "900 K": 23}, "doping_at_that_power_factor_per_cm3": {"300 K": 2e+20, "600 K": 1e+21, "900 K": 1e+21}, "seebeck_coefficient_at_that_power_factor_microvolt_per_K": {"300 K": 109, "600 K": 79, "900 K": 116}, "with_a_coefficient_of_at_least_100_microvolt_per_K": {"highest_power_factor_over_relaxation_time_1e10_W_per_m_K2_s": {"600 K": 9.6}, "doping_at_that_power_factor_per_cm3": {"600 K": 5e+20}, "seebeck_coefficient_at_that_power_factor_microvolt_per_K": {"600 K": 101}}, "gap_of_these_bands_eV": 2.38}, "ground_state": {"method": "r²SCAN", "program": "dft", "energy_above_hull_meV_per_atom": 14, "magnetic_order": "none"}, "notes_on_the_results": {"notes": ["The bands are r²SCAN's, corrected by a fit to HSE06's own levels at 27 k-points. Near the edges the fit misses a point that is left out of it by about 2 meV, on average.", "The bands have a gap of 2.38 eV, against a gap of 1.87 eV in r²SCAN with spin–orbit coupling.", "The sums count the calculated bands' states within 1.2 eV of the band edges, with BoltzTraP2's limit on the Fermi function's argument (fd._FD_XMAX) set to 60. For the second set, our script finds the mean squared velocity at each energy in bins of 0.005 meV, on up to eight randomly shifted k-meshes.", "BoltzTraP2 interpolated the bands from 199 k-points that symmetry leaves distinct, and misses further points near the edges by about 1 meV. The crystal's lattice planes lie up to 33.2 Å apart, so each k-point near a band edge was put on a line of 16 across the zone, at right angles to those planes. As a check, the sums were repeated with lines of half as many, and with a Fourier series that is smoother from one line to the next, each time with other random shifts. That changes the given tables of Seebeck coefficients and conductivities by 4% or less, with a coefficient's size taken as at least 86 μV/K and at most 500. Any that it changes by over 5%, or doesn't give, is null, as is an axis's coefficient wherever its conductivity is. So is any mass or power factor that rests on one, or itself changes by over 10%, or whose best doping isn't settled. The values along an axis are null wherever it conducts under 2% as well as the best, since the fit's errors of a few meV can exceed the bands' own dispersion along it.", "The values without an axis are for grains of all orientations side by side. It can conduct under 5% as well along c as it does at best, so the coefficient there is of little use.", "The highest power factor is sought among the dopings of 10¹⁷ to 10²¹ per cm³ that give the coefficient the carriers' own sign, and leave the Fermi level within 0.5 eV of the gap. At 600 and 900 K it is still rising at one of those limits. At 600 K its coefficient is under 100 μV/K in size, so the carriers' own conduction of heat would leave a poor thermoelectric."]}, "run_times": {"this_property": ["r²SCAN+SOC single point with band energies, 5 runs (20 atoms, 36 k-points): from 21 s (bands at 3 k-points) to 62 s (bands at 31 k-points) on 16 vCPUs (AMD EPYC), summing to 3.2 min.", "Gaussian-process model of a hybrid's correction to the bands, 3 runs: 2 s each on 4 vCPUs (AMD EPYC), summing to 6 s.", "HSE06+SOC single point with band energies, 4 runs (20 atoms, 16 k-points, light settings): from 6.0 min to 10 min (both of those: bands at 6 k-points) on 32 vCPUs (AMD EPYC), summing to 31 min.", "r²SCAN+SOC single point with band energies, 3 runs (20 atoms, 36 k-points): from 85 s to 4.1 min (both of those: bands at 56 k-points) on 16 vCPUs (Intel Xeon), summing to 8.8 min.", "BoltzTraP2, band interpolation and Boltzmann transport, 3 runs (20 atoms, 56 bands): from 59 s (107 irreducible k-points) to 4.7 min (199 irreducible k-points) on 4 vCPUs (AMD EPYC), summing to 8.8 min.", "Together these used 20 vCPU-hours."]}}